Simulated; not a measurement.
{"formula": "Li2NiP2S6", "space_group": "P312", "property": "relaxed structure and formation energy", "method": {"name": "r²SCAN", "program": "dft", "known_error": "On compounds other than oxides and halides in our tests, it missed measured formation enthalpies by 0.06 eV per atom and volumes by 1.6% on average. Its competing phases and elements may have used any of our builds. Put on one zero, their energies agreed within 0.13 meV per atom in nine of ten, but about one magnetic run in fifty ended in another state."}, "notes": ["A learned potential took the relaxation's first steps, and DFT finished it. No distortion of lower symmetry was looked for, except any that an order of spins or orbitals brings, so the crystal may be unstable against one.", "The hull is built from a list of measured and predicted phases of these elements, in the same method. Most of those were relaxed by a learned potential and then loosely by DFT, which in a few left the potential's cell as it was.", "In our tests the cohesive energies of 22 transition metals missed by 0.4 eV per atom on average, and a compound carries its elements' errors in proportion.", "A label such as Li1 counts that element's sites, in the structure's order.", "Its gap is called direct or indirect in the zone of the magnetic cell, which is twice as large as the crystal's primitive cell and folds its bands.", "r²SCAN can choose the wrong magnetic order, or give one to a crystal that really has none."], "caution": "Some of these results are doubtful; see the notes after them.", "structure": {"cell": {"a": 5.959, "c": 6.72}, "sites": [["Li", "1a", 0, 0, 0], ["Li", "1d", "1/3", "2/3", 0.5], ["Ni", "1b", 0, 0, 0.5], ["P", "2i", "2/3", "1/3", 0.3359], ["S", "6l", 0.3269, 0.0089, 0.2671]], "relaxed_in": "r²SCAN", "before_relaxation": {"source": "a calculated one from the Alexandria database", "space_group": "P312", "cell": {"a": 5.965, "c": 6.831}, "sites": [["Li", "1a", 0, 0, 0], ["Li", "1d", "1/3", "2/3", 0.5], ["Ni", "1b", 0, 0, 0.5], ["P", "2i", "2/3", "1/3", 0.3375], ["S", "6l", 0.3229, 0.0091, 0.2708]]}}, "values": {"formation_energy_eV_per_atom": -0.743, "energy_above_hull_meV_per_atom": 7, "cohesive_energy_eV_per_atom": 3.68, "band_gap_eV": 1.57, "gap_is_direct": false, "least_direct_gap_eV": 1.59, "density_g_per_cm3": 2.63, "volume_Å3_per_atom": 18.79, "magnetic_order": "antiferromagnetic", "kind_of_order_is_decided_in_this_method": true, "net_moment_μB_per_formula_unit": 0.0, "dimensions_of_bonding": 3, "is_polar": false, "nearest_neighbours_Å": {"P–S": 2.03, "Ni–S": 2.48, "Li–S": 2.59}, "neighbours": {"Li1": "6 S at 2.63 Å [LiS₆ octahedron, angles 79 to 103°]", "Li2": "6 S at 2.59 Å [LiS₆ octahedron, angles 87 to 94°]", "Ni": "6 S at 2.48 Å [NiS₆ octahedron, angles 84 to 97°]", "P": "3 S at 2.03 Å and 1 P at 2.21 Å", "S": "1 P at 2.03 Å, 1 Ni at 2.48 Å and 2 Li at 2.59 and 2.63 Å"}, "shortest_distances_of_other_pairs_Å": {"Li–Ni": 3.36}, "lowest_mixture_of_other_formulas": [{"formula": "Li4P2S6", "space_group": "P-3m1", "share_of_atoms": 0.545, "formation_energy_eV_per_atom": -1.025}, {"formula": "NiPS3", "space_group": "C2/m", "share_of_atoms": 0.455, "formation_energy_eV_per_atom": -0.42, "structure_is_from": "the Materials Project"}], "energy_above_that_mixture_meV_per_atom": 7}, "notes_on_the_results": {"notes": ["Through its 6 S, Li1 shares faces with 2 Ni, and corners with 6 Li (Li–S–Li 134°) and 6 P. Through its 6 S, Li2 shares edges with 3 Ni, and corners with 6 Li (Li–S–Li 134°) and 6 P. Through its 6 S, Ni shares faces with 2 Li, edges with 3 Li, and corners with 6 P. Through its 3 S, P shares corners with 6 Li and 3 Ni.", "The formation energy is relative to bcc Li, ferromagnetic fcc Ni, black P (measured enthalpies usually start from red P or else from white P, which lies higher) and orthorhombic S₈.", "Another structure of this formula, one from the Materials Project in space group C2, lies 16 meV per atom above the crystal.", "Without a U, the gap in r²SCAN of a compound with moments on an open d shell can be several times too narrow."]}, "run_times": {"relaxation_and_ground_state": ["The learned potential PET-OMat, first guess at the structure, which DFT may not use (11 atoms): 7 s on 4 vCPUs (AMD EPYC).", "r²SCAN single point, 5 runs: from 6 s (11 atoms, 4×4×4 k-mesh, light settings) to 29 s (11 atoms, 294 k-points, spin-polarised) on 4 vCPUs (Intel Xeon), summing to 76 s.", "r²SCAN single point, 3 runs (22 atoms, spin-polarised): from 7 s (32 k-points, light settings) to 29 s (147 k-points) on 16 vCPUs (Intel Xeon), summing to 48 s.", "r²SCAN relaxation (11 atoms, 4×4×4 k-mesh, spin-polarised, 6 steps): 7 s on 16 vCPUs (Intel Xeon).", "r²SCAN single point with band energies, 3 runs (22 atoms, 147 k-points, spin-polarised): from 23 s (bands at 40 k-points) to 67 s (bands at 24 k-points) on 16 vCPUs (Intel Xeon), summing to 2.2 min.", "Together these used 55 vCPU-minutes."]}}